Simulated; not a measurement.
{"formula": "BaSr2AlO", "space_group": "P4/mmm", "property": "magnetic ground state among collinear orders", "method": {"name": "r²SCAN+rVV10", "program": "dft", "known_error": "On metals with no moment on V to Ni or in an f shell in our tests, it told rightly whether a magnet has a net moment or is an antiferromagnet in 4 of 7, gave moments to 7 of 18 that have no magnetic order, and made weak magnets' moments several times too large. Its competing phases and elements may have used any of our builds. Put on one zero, their energies agreed within 0.13 meV per atom in nine of ten, but about one magnetic run in fifty ended in another state."}, "notes": ["The moments are spins alone, and a site's is that within a sphere whose radius is about 0.4 of its atom's shortest bond.", "r²SCAN+rVV10 can give a metal moments that are too large, or that the real one lacks, and can choose the wrong order."], "caution": "Some of these results are doubtful; see the notes after them.", "values": {"magnetic_order": "antiferromagnetic", "kind_of_order_is_decided_in_this_method": true, "net_moment_μB_per_formula_unit": 0.0, "site_moments_μB": {"Al": [0.28, -0.28]}, "list_of_orders": [{"order": "the ground state's order (spins opposed in 1/4 of the Al–Al pairs at 5.14 Å and none at 5.48 Å)", "energy_meV_per_magnetic_atom": -5.0}, {"order": "parallel spins", "energy_meV_per_magnetic_atom": 0}, {"order": "spins opposed in none of the Al–Al pairs at 5.14 Å and all at 5.48 Å", "energy_meV_per_magnetic_atom": 8.9}, {"order": "spins opposed in half of the Al–Al pairs at 5.14 Å and all at 5.48 Å", "energy_meV_per_magnetic_atom": 16.1}]}, "structure": {"cell": {"a": 5.139, "c": 5.48}, "sites": [["Ba", "1a", 0, 0, 0], ["Sr", "2e", 0, 0.5, 0.5], ["Al", "1c", 0.5, 0.5, 0], ["O", "1b", 0, 0, 0.5]], "relaxed_in": "r²SCAN+rVV10", "starting_structure": "a calculated one from the Alexandria database"}, "ground_state": {"method": "r²SCAN+rVV10", "program": "dft", "energy_above_hull_meV_per_atom": 58}, "notes_on_the_results": {"notes": ["By their coarse meshes of k-points, the list's energies can be several meV off.", "Spins are opposed in 1/4 of the Al–Al pairs at 5.14 Å and in none at 5.48 Å. The spins form (100) layers 5.1 Å apart, two up and two down.", "This is the lowest state found from eight collinear starts. The list's distances and energies, per Al, are from rougher runs with fewer k-points, on the structure relaxed from parallel spins. With the two compared states relaxed and with the full k-points, this state lies 11.6 meV per Al below parallel spins. The list leaves out further states, from +17.6 up.", "In its magnetic order, a distortion strains the crystal by up to 0.8%, which is averaged out in the structure that is given."]}}